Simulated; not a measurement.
{"formula": "Rb2LaMg3F12", "space_group": "R-3m", "property": "relaxed structure and formation energy", "method": {"name": "r²SCAN", "program": "dft", "known_error": "On oxides and halides in our tests, it missed measured formation enthalpies by 0.07 eV per atom and volumes by 1% on average. Its competing phases and elements may have used any of our builds. Put on one zero, their energies agreed within 0.13 meV per atom in nine of ten, but about one magnetic run in fifty ended in another state."}, "notes": ["A learned potential took the relaxation's first steps, and DFT finished it. No distortion of lower symmetry was looked for, except any that an order of spins or orbitals brings, so the crystal may be unstable against one.", "The hull is built from a list of measured and predicted phases of these elements, in the same method. Most of those were relaxed by a learned potential and then loosely by DFT, which in a few left the potential's cell as it was.", "The states at the Fermi level are averaged over about 0.1 eV.", "A label such as F1 counts that element's sites, in the structure's order.", "The formation energy is relative to bcc Rb, double hcp La, hcp Mg and F₂ molecules.", "Our list of phases has no other structure of this formula, so none was compared.", "r²SCAN can give a metal moments that are too large, or that the real one lacks, and can choose the wrong order."], "caution": "Some of these results are doubtful; see the notes after them.", "structure": {"cell": {"a": 7.457, "c": 16.513}, "sites": [["Rb", "6c", 0, 0, 0.3972], ["La", "3a", 0, 0, 0], ["Mg", "9d", 0.5, 0, 0.5], ["F", "18h", 0.1225, 0.8775, 0.1445], ["F", "18h", 0.1542, 0.8458, 0.7137]], "relaxed_in": "r²SCAN", "before_relaxation": {"source": "a calculated one from the Alexandria database", "space_group": "R-3m", "cell": {"a": 7.57, "c": 16.975}, "sites": [["Rb", "6c", 0, 0, 0.3935], ["La", "3a", 0, 0, 0], ["Mg", "9d", 0.5, 0, 0.5], ["F", "18h", 0.1234, 0.8766, 0.148], ["F", "18h", 0.1588, 0.8412, 0.7147]]}}, "values": {"formation_energy_eV_per_atom": -3.529, "energy_above_hull_meV_per_atom": 82, "cohesive_energy_eV_per_atom": 4.7, "band_gap_eV": 0.0, "states_at_fermi_level_per_eV_per_atom": 0.65, "unenhanced_sommerfeld_coefficient_mJ_per_K2_per_mol_of_atoms": 1.53, "density_g_per_cm3": 3.83, "volume_Å3_per_atom": 14.73, "magnetic_order": "ferromagnetic", "kind_of_order_is_decided_in_this_method": false, "net_moment_μB_per_formula_unit": 1.0, "dimensions_of_bonding": 3, "is_polar": false, "nearest_neighbours_Å": {"Mg–F": 1.97, "La–F": 2.44, "Rb–F": 2.7}, "neighbours": {"Rb": "9 F (3 at 2.70, 3 at 3.03 and 3 at 3.42 Å) and 1 Rb at 3.40 Å [6 more F at 3.74 Å]", "La": "12 F (6 at 2.44 and 6 at 2.86 Å) [distorted LaF₁₂ icosahedron]", "Mg": "6 F (4 at 1.97 and 2 at 1.98 Å) [MgF₆ octahedron, angles 83 to 97°]", "F1": "2 Mg at 1.97 Å (143° apart), 1 La at 2.86 Å and 2 Rb at 3.03 and 3.42 Å", "F2": "1 Mg at 1.98 Å, 1 La at 2.44 Å and 1 Rb at 2.70 Å"}, "shortest_distances_of_other_pairs_Å": {"La–Mg": 3.49, "Mg–Mg": 3.73}, "lowest_mixture_of_other_formulas": [{"formula": "RbMgF3", "space_group": "Pm-3m", "share_of_atoms": 0.556, "formation_energy_eV_per_atom": -3.541, "structure_is_from": "the Materials Project"}, {"formula": "LaF3", "space_group": "P-3c1", "share_of_atoms": 0.222, "formation_energy_eV_per_atom": -4.508, "structure_is_from": "the Materials Project"}, {"formula": "MgF2", "space_group": "P4_2/mnm", "share_of_atoms": 0.167, "formation_energy_eV_per_atom": -3.835, "structure_is_from": "the Materials Project"}, {"formula": "F2", "space_group": "C2/c", "share_of_atoms": 0.056, "formation_energy_eV_per_atom": -0.048, "structure_is_from": "the Materials Project"}], "energy_above_that_mixture_meV_per_atom": 82}, "notes_on_the_results": {"notes": ["A rougher run with slight opposed spins ended close enough in energy to parallel spins that those may not be the lowest, so the kind of order isn't decided.", "Through its 12 F, La shares faces with 6 Mg. Through its 6 F, Mg shares faces with 2 La, and corners with 4 Mg (Mg–F–Mg 143°). That count leaves out Rb.", "Its Fermi level lies less than 0.1 eV below a gap of about 6.8 eV, with 1 hole between them for every 18 atoms. The crystal's carriers and moments are those of holes in its anions' p bands. A functional without exact exchange spreads such holes too far, and so can a hybrid on the same symmetric structure. A real crystal would probably trap them, on single anions or in bonds between two, and not be a magnetic metal."]}, "run_times": {"relaxation_and_ground_state": ["The learned potential PET-MAD, first guess at the structure, which DFT may not use (18 atoms): 10 s on 4 vCPUs (AMD EPYC).", "r²SCAN single point, 5 runs (18 atoms): from 14 s to 41 s (both of those: 98 k-points, spin-polarised, light settings) on 4 vCPUs (Intel Xeon), summing to 1.8 min.", "r²SCAN single point, 7 runs: from 10 s (36 atoms, 49 k-points, spin-polarised, light settings) to 23 s (18 atoms, 98 k-points, spin-polarised, light settings) on 16 vCPUs (Intel Xeon), summing to 1.7 min.", "r²SCAN relaxation, 2 runs (18 atoms, 175 k-points): 17 s (6 steps) and 19 s (spin-polarised, 7 steps) on 16 vCPUs (Intel Xeon).", "r²SCAN single point with band energies, 2 runs (18 atoms, 7×7×7 k-mesh, spin-polarised): 6 s (bands at 10 k-points) and 44 s (bands at 88 k-points) on 16 vCPUs.", "Together these used 58 vCPU-minutes."]}}